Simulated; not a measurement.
{"formula": "AgNiScF6", "space_group": "P-31c", "property": "electric field gradients and quadrupole couplings", "method": {"name": "r²SCAN+U (U = 2.4 eV on Ni)", "program": "our DFT code", "known_error": "In our tests on 74 crystals, none a known magnet or with a U, 83 quadrupole couplings lay typically 10% from the measured ones, but small ones can be far off, and in four salts with nearly degenerate d orbitals Fe's Mössbauer splittings were mostly 1.6 to 3 times too large."}, "notes": ["The gradients are for atoms at rest. Vzz is the tensor's principal value of largest size. A coupling is the size of eQVzz/h, for the isotope's tabulated quadrupole moment Q (Stone, IAEA, INDC(NDS)-0833, 2021).", "The gradient at Ni is less sure than the known error says. In our repeats of gradients over 0.3 × 10²¹ V/m² that passed our other checks, our DFT code's and VASP's sizes differed by over a quarter at 17 of 48 sites of Ni and 12 of 44 of Ir, against 4% of all others.", "The gradients are those of the magnetic state, whose order, uneven filling of the orbitals or slight distortion can give a site a gradient or an asymmetry that the structure's symmetry forbids. Where it makes a site's atoms differ, the largest is given. An NQR line leaves out the hyperfine field of that order, which would split it.", "The remaining notes are on the crystal's structure and ground state.", "In our tests on five chlorides and bromides, the gap in r²SCAN with a U was up to 1.5 eV too narrow. We have tested no fluoride, whose gap may be several eV too narrow.", "r²SCAN+U can choose the wrong magnetic order, or give one to a crystal that really has none."], "caution": "The crystal's structure or ground state is in some doubt; see the notes after the results.", "structure": {"cell": {"a": 5.392, "c": 10.129}, "sites": [["Ag", "2b", 0, 0, 0], ["Ni", "2c", "1/3", "2/3", 0.25], ["Sc", "2d", "2/3", "1/3", 0.25], ["F", "12i", 0.0018, 0.3704, 0.1436]], "relaxed_in": "r²SCAN+U (U = 2.4 eV on Ni)", "starting_structure": "a calculated one from the Alexandria database"}, "values": {"sites": {"Ag": {"Vzz_1e21_V_per_m2": -0.35, "asymmetry": 0.0}, "Ni": {"Vzz_1e21_V_per_m2": 0.39, "asymmetry": 0.0, "isotope": "61Ni", "quadrupole_coupling_size_MHz": 1.53, "highest_NQR_line_MHz": 0.765}, "Sc": {"Vzz_1e21_V_per_m2": 2.11, "asymmetry": 0.0, "Vzz_axis": "along c", "isotope": "45Sc", "quadrupole_coupling_size_MHz": 11.2, "highest_NQR_line_MHz": 2.41}, "F": {"Vzz_1e21_V_per_m2": -5.03, "asymmetry": 0.73}}}, "ground_state": {"method": "r²SCAN+U", "program": "our DFT code", "energy_above_hull_meV_per_atom": 53, "magnetic_order": "ferromagnetic", "kind_of_order_is_decided_in_this_method": false}, "notes_on_the_results": {"notes": ["The remaining notes are on the crystal's structure and ground state.", "The magnetic order is undecided, since the lowest states are too close to rank with confidence."]}, "run_times": {"this_property": ["Our DFT code, r²SCAN+U single point with electric field gradients (18 atoms, 196 k-points, spin-polarised): 17 s on 16 vCPUs (AMD EPYC)."]}}